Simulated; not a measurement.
{"material": "ZrO2 with Y on 6.25% of the cation sites and compensating vacancies on 1.56% of the O sites, with the dopants in quasi-random arrangement 3, stress-free", "series": ["ZrO2 with 2 Y on cation sites and 1 anion vacancy, in a cell of 32 formula units, stress-free: the dopants' arrangement changes", "ZrO2 with 2 X on cation sites and 1 anion vacancy, in a cell of 32 formula units, with the dopants in quasi-random arrangement 3, stress-free: the element X changes", "ZrO2 with 2n Y on cation sites and n anion vacancies, in a cell of 32 formula units, with the dopants in quasi-random arrangement 3, stress-free: the number n changes"], "method": "Plane-wave PAW DFT in our DFT code, with static nuclei, in a neutral periodic cell of 32 formula units, Zr30Y2O63. Structures were searched with the learned potential PET-MAD, which also proposed the steps, and relaxed on r²SCAN+rVV10's forces at the k-point (¼, ¼, ¼). Values in r²SCAN, PBEsol and LDA are each relaxed again in that functional, on its own lattice, and HSE06's are single points on the r²SCAN+rVV10 structures. Energies, gaps and charges are taken on four k-points that include Γ, after a search for lower electronic states, which also tries spin in the main method, and in the others if the gap is narrow. A gap is between the last filled and the first empty level there, a defect's included. The smooth cutoff is centred at 570 eV, or 510 eV in HSE06. The cell's edges are free and its angles held, but for the monoclinic phase's own. The polar phase's long axis is a, its polar and spacer layers alternate along b, and its polar axis is c. Space groups are those of the pure oxides. Each phase was tested for a plateau by relaxing its atoms further, towards 0.001 eV/Å, and then its cell if they moved, and any fall of over 0.5 meV per formula unit was kept. The cations are in one fixed quasi-random arrangement. Coordinations are Hoppe's effective ones, with their weighted bond lengths. PET-MAD tried each compensating vacancy or guest anion on each site in turn, separately in each stress-free phase. The search for the tetragonal phase leans against forms in which Hf and Zr lose their eighth bond, and of two searches for a sevenfold phase, one that keeps it whole is preferred to one that half collapses. Two cells' levels are lined up by the mean electrostatic potential at their O atoms. There is no vibrational, surface or interface energy.", "known_errors": ["The checks against measurements give mean differences, for r²SCAN+rVV10 unless another method is named. Our marks were set beforehand. A value's is in brackets, and changes between compositions or stresses have to be within 50% of their size, with 80% going the right way.", "The polar phase's lattice constants, against measured ones of HfO2 with Ce, Y or Zr and of ZrO2: 0.6% off on 16 values (mark 1%). This met our marks.", "The HSE06 gap, against a film of Hf0.5Zr0.5O2: 6% too high on 1 value (mark 10%). This met our marks.", "The tetragonal phase's energy over the monoclinic's at 0 K, against the heats of that change in hot HfO2 and ZrO2: 28% too high on 2 values (mark 30%); the change is 98% off. This missed our marks.", "Whether the dopants with which one lab found a high remanent polarisation (Y, La, Sr, Ba, Nd, Sm and Er) favour polar over monoclinic HfO2, at 6.25%, more than those with a low one (Al, Ga, In, Mg, Co and Ni): 42 of 42 pairs go the right way. This met our marks. The order within either group wasn't tested.", "Which way HfO2's phases move with more Y, Sr, Ba, Mg or Ce, against experiment: 5 of 6 go the right way. This met our marks. The wrong one is Mg's.", "Other dopants weren't checked, nor the effects of vacancies or strain.", "VASP's r²SCAN+rVV10 differs by 6% on 23 energies (of 36 meV per formula unit on average).", "In undoped crystals, on 33 energies (of 47 meV per formula unit on average), the differences from the RPA are 6% for r²SCAN+rVV10, 33% for r²SCAN, 13% for PBEsol, 35% for LDA and 50% for HSE06.", "A doped cell's stress-free phases are searched twice, the second time harder. So a lower form may remain.", "Another quasi-random arrangement of the dopants changed 84 energies between phases by 24% on average, and 28 meV per formula unit at most."], "energy_over_the_polar_phase_meV_per_formula_unit": {"monoclinic (P2₁/c)": {"r²SCAN+rVV10": -25.7, "r²SCAN": -41.5, "PBEsol": -43.4, "LDA": -29.6, "HSE06": -54.2, "methods_agree_on_the_sign": "yes"}, "antipolar orthorhombic (Pbca)": {"r²SCAN+rVV10": -9.4, "r²SCAN": -6.3, "PBEsol": -7.5, "LDA": -8.7, "HSE06": -3.8, "methods_agree_on_the_sign": "yes"}, "tetragonal (P4₂/nmc)": {"r²SCAN+rVV10": -4.7, "r²SCAN": 2.6, "PBEsol": -3.9, "LDA": -25.1, "HSE06": 3.6, "methods_agree_on_the_sign": "no"}}, "lowest_of_these": {"r²SCAN+rVV10": "monoclinic", "r²SCAN": "monoclinic", "PBEsol": "monoclinic", "LDA": "monoclinic", "HSE06": "monoclinic"}, "changes": {"from": "ZrO2 with Y on 6.25% of the cation sites and compensating vacancies on 1.56% of the O sites, stress-free", "the polar phase's own energy, in meV per formula unit": {"r²SCAN+rVV10": 1.9, "r²SCAN": 1.4, "PBEsol": 1.5, "LDA": 2.2, "HSE06": 0.8, "methods_agree_on_the_sign": "too close to tell"}, "the monoclinic (P2₁/c) phase's energy over the polar phase's, in meV per formula unit": {"r²SCAN+rVV10": -0.4, "r²SCAN": 0.8, "PBEsol": 0.4, "LDA": -0.4, "HSE06": 2.7, "methods_agree_on_the_sign": "too close to tell"}, "the antipolar orthorhombic (Pbca) phase's energy over the polar phase's, in meV per formula unit": {"r²SCAN+rVV10": -0.7, "r²SCAN": -1.1, "PBEsol": -1.0, "LDA": -0.4, "HSE06": -1.1, "methods_agree_on_the_sign": "too close to tell"}, "the tetragonal (P4₂/nmc) phase's energy over the polar phase's, in meV per formula unit": {"r²SCAN+rVV10": -1.9, "r²SCAN": -1.3, "PBEsol": -1.5, "LDA": -2.2, "HSE06": -0.8, "methods_agree_on_the_sign": "too close to tell"}, "the polar phase's gap, in eV": {"r²SCAN+rVV10": 0.2, "r²SCAN": 0.18, "PBEsol": 0.17, "LDA": 0.18, "HSE06": 0.2, "methods_agree_on_the_sign": "yes"}, "the polar phase's last filled and first empty levels, in eV": {"HSE06": [0.01, 0.2]}}, "phases": {"polar orthorhombic (Pca2₁)": {"search": "PET-MAD relaxed 91 starts, of which 91 kept this phase, and r²SCAN+rVV10 refined 18.", "r²SCAN+rVV10": {"a_b_c_A": [5.275, 5.084, 5.117], "volume_per_cation_site_A3": 34.3, "by_element": {"Y": {"coordination": 6.9, "bond_A": 2.286, "bader_charge_e": 2.26}, "Zr": {"coordination": 6.6, "bond_A": 2.143, "bader_charge_e": 2.69}, "O": {"coordination": 3.4, "bond_A": 2.148, "bader_charge_e": -1.35}}, "mean_anion_shifts_from_fluorite_A": {"tetragonal_along_a": 0.335, "polar_along_c": 0.263, "antipolar_along_c": 0.256}, "rms_shift_from_the_pure_phase_A": 0.11}, "r²SCAN": {"a_b_c_A": [5.29, 5.095, 5.13]}, "PBEsol": {"a_b_c_A": [5.26, 5.073, 5.104]}, "LDA": {"a_b_c_A": [5.215, 5.039, 5.065]}, "gap_eV": {"r²SCAN+rVV10": 3.93, "r²SCAN": 3.99, "PBEsol": 3.51, "LDA": 3.49, "HSE06": 5.03}, "lowest_sites_found": [{"what": "anion vacancy", "bonded_sites": ["Zr", "Zr", "Zr"], "nearest_dopant_A": 3.5}]}, "monoclinic (P2₁/c)": {"search": "PET-MAD relaxed 91 starts, of which 91 kept this phase, and r²SCAN+rVV10 refined 12.", "r²SCAN+rVV10": {"a_b_c_A": [5.316, 5.161, 5.237], "angles_deg": [90.0, 90.0, 99.2], "volume_per_cation_site_A3": 35.46, "by_element": {"Y": {"coordination": 6.8, "bond_A": 2.267, "bader_charge_e": 2.25}, "Zr": {"coordination": 6.6, "bond_A": 2.139, "bader_charge_e": 2.68}, "O": {"coordination": 3.4, "bond_A": 2.145, "bader_charge_e": -1.35}}}, "r²SCAN": {"a_b_c_A": [5.347, 5.183, 5.236], "angles_deg": [90.0, 90.0, 99.4]}, "PBEsol": {"a_b_c_A": [5.314, 5.158, 5.221], "angles_deg": [90.0, 90.0, 99.6]}, "LDA": {"a_b_c_A": [5.259, 5.114, 5.19], "angles_deg": [90.0, 90.0, 99.5]}, "gap_eV": {"r²SCAN+rVV10": 3.88, "r²SCAN": 3.92, "PBEsol": 3.45, "LDA": 3.42, "HSE06": 4.97}, "last_filled_and_first_empty_levels'_shifts_from_the_polar_phase_eV": {"HSE06": [0.0, -0.05]}, "lowest_sites_found": [{"what": "anion vacancy", "bonded_sites": ["Zr", "Zr", "Zr"], "nearest_dopant_A": 4.0}]}, "antipolar orthorhombic (Pbca)": {"search": "PET-MAD relaxed 91 starts, of which 90 kept this phase, and r²SCAN+rVV10 refined 16.", "r²SCAN+rVV10": {"a_b_c_A": [5.27, 5.057, 5.116], "volume_per_cation_site_A3": 34.09, "by_element": {"Y": {"coordination": 6.8, "bond_A": 2.279, "bader_charge_e": 2.25}, "Zr": {"coordination": 6.7, "bond_A": 2.146, "bader_charge_e": 2.68}, "O": {"coordination": 3.4, "bond_A": 2.149, "bader_charge_e": -1.35}}}, "r²SCAN": {"a_b_c_A": [5.279, 5.071, 5.13]}, "PBEsol": {"a_b_c_A": [5.257, 5.047, 5.104]}, "LDA": {"a_b_c_A": [5.218, 5.011, 5.063]}, "gap_eV": {"r²SCAN+rVV10": 4.0, "r²SCAN": 4.06, "PBEsol": 3.58, "LDA": 3.55, "HSE06": 5.1}, "last_filled_and_first_empty_levels'_shifts_from_the_polar_phase_eV": {"HSE06": [-0.12, -0.05]}, "lowest_sites_found": [{"what": "anion vacancy", "bonded_sites": ["Zr", "Zr", "Zr"], "nearest_dopant_A": 3.5}]}, "tetragonal (P4₂/nmc)": {"search": "PET-MAD relaxed 91 starts, of which 91 kept this phase, and r²SCAN+rVV10 refined 12.", "r²SCAN+rVV10": {"a_b_c_A": [5.181, 5.103, 5.097], "volume_per_cation_site_A3": 33.69, "by_element": {"Y": {"coordination": 7.7, "bond_A": 2.314, "bader_charge_e": 2.26}, "Zr": {"coordination": 6.8, "bond_A": 2.159, "bader_charge_e": 2.69}, "O": {"coordination": 3.4, "bond_A": 2.167, "bader_charge_e": -1.35}}, "rms_shift_from_the_pure_phase_A": 0.12, "share_of_Hf_and_Zr_with_eight_bonds_of_those_that_vacancies_allow": 0.99}, "r²SCAN": {"a_b_c_A": [5.206, 5.114, 5.108]}, "PBEsol": {"a_b_c_A": [5.159, 5.09, 5.084]}, "LDA": {"a_b_c_A": [5.095, 5.053, 5.045]}, "gap_eV": {"r²SCAN+rVV10": 4.53, "r²SCAN": 4.55, "PBEsol": 3.95, "LDA": 3.9, "HSE06": 5.65}, "last_filled_and_first_empty_levels'_shifts_from_the_polar_phase_eV": {"HSE06": [-0.15, 0.47]}, "lowest_sites_found": [{"what": "anion vacancy", "bonded_sites": ["Zr", "Zr", "Zr", "Zr"], "nearest_dopant_A": 4.0}]}, "non-polar orthorhombic (Pbcn)": {"search": "PET-MAD relaxed 155 starts, of which 17 kept this phase, and r²SCAN+rVV10 refined 4.", "not_found": "In r²SCAN+rVV10 it relaxed to a structure nearer to the tetragonal phase. It ended 0.10 Å rms from the pure tetragonal phase, with 0 atoms over 0.7 Å from its sites, and 6% of the way to the polar phase. That end lies at +5.8 meV per formula unit from the polar phase."}}, "r²SCAN+rVV10_structure_of_the_polar_phase": {"cell_A": [[10.55, 0.0, 0.0], [0.0, 10.168, 0.0], [0.0, 0.0, 10.233]], "fractional_positions": {"Y": "0.0136 0.0058 0.0018; 0.2595 0.2420 0.5095", "Zr": "0.0067 0.0136 0.4843; 0.9834 0.2438 0.2465; 0.9873 0.2353 0.7512; 0.0150 0.5027 0.0047; 0.0171 0.5091 0.4952; 0.9855 0.7427 0.2471; 0.9744 0.7198 0.7593; 0.2374 0.0107 0.2529; 0.2544 0.0114 0.7615; 0.2662 0.2446 0.0029; 0.2353 0.5104 0.2510; 0.2341 0.5074 0.7519; 0.2649 0.7406 0.9981; 0.2648 0.7432 0.4978; 0.5173 0.0093 0.0017; 0.5161 0.0106 0.4982; 0.4829 0.2438 0.2524; 0.4894 0.2448 0.7539; 0.5162 0.5086 0.0022; 0.5145 0.5105 0.4956; 0.4846 0.7435 0.2489; 0.4839 0.7408 0.7476; 0.7339 0.0112 0.2468; 0.7363 0.0079 0.7469; 0.7654 0.2417 0.9980; 0.7649 0.2453 0.5003; 0.7352 0.5101 0.2493; 0.7302 0.5039 0.7457; 0.7637 0.7419 0.9993; 0.7661 0.7431 0.4977", "O": "0.1383 0.1474 0.1303; 0.1090 0.1431 0.3738; 0.1252 0.0956 0.6343; 0.1285 0.1506 0.8734; 0.0674 0.4112 0.1802; 0.1806 0.4215 0.4254; 0.0744 0.3973 0.6691; 0.1858 0.4122 0.9339; 0.1355 0.6448 0.1246; 0.1151 0.6500 0.3747; 0.1273 0.6508 0.6282; 0.1123 0.6337 0.8773; 0.0739 0.9071 0.1891; 0.1789 0.9100 0.4367; 0.1742 0.8917 0.9013; 0.3854 0.1082 0.1278; 0.3702 0.1023 0.3766; 0.3943 0.1056 0.6338; 0.3726 0.1094 0.8831; 0.3181 0.3445 0.1812; 0.4351 0.3462 0.4268; 0.3194 0.3390 0.6998; 0.4377 0.3409 0.9359; 0.3860 0.6100 0.1237; 0.3667 0.6106 0.3728; 0.3817 0.6048 0.6244; 0.3645 0.6086 0.8746; 0.3196 0.8459 0.1709; 0.4315 0.8429 0.4260; 0.3143 0.8422 0.6735; 0.4283 0.8479 0.9202; 0.6333 0.1458 0.1249; 0.6169 0.1461 0.3759; 0.6382 0.1430 0.6260; 0.6178 0.1415 0.8756; 0.5686 0.4111 0.1804; 0.6850 0.4132 0.4297; 0.5669 0.4091 0.6742; 0.6825 0.4080 0.9255; 0.6349 0.6445 0.1261; 0.6162 0.6468 0.3745; 0.6346 0.6464 0.6250; 0.6138 0.6435 0.8746; 0.5697 0.9089 0.1762; 0.6834 0.9098 0.4265; 0.5744 0.9036 0.6750; 0.6819 0.9079 0.9249; 0.8780 0.1140 0.1281; 0.8629 0.1101 0.3731; 0.8858 0.1081 0.6202; 0.8632 0.1092 0.8691; 0.8190 0.3483 0.1731; 0.9318 0.3430 0.4257; 0.8189 0.3393 0.6802; 0.9370 0.3365 0.9284; 0.8841 0.6091 0.1235; 0.8659 0.6093 0.3747; 0.8786 0.6003 0.6253; 0.8635 0.5968 0.8737; 0.8204 0.8471 0.1714; 0.9308 0.8423 0.4230; 0.8437 0.8510 0.6685; 0.9251 0.8289 0.9190"}}, "run_times": ["one phase's search with PET-MAD, and its r²SCAN+rVV10 relaxations in our DFT code, 5 runs (95 atoms): 647 to 1,134 s each on 4 vCPUs (AMD EPYC).", "one phase's search with PET-MAD, and its r²SCAN+rVV10 relaxations in our DFT code, 5 runs (95 atoms): 997 to 2,074 s each on 8 vCPUs (AMD EPYC, Intel Xeon).", "tighter r²SCAN+rVV10 relaxations of the phases in our DFT code, 4 runs (95 atoms): 133 to 184 s each on 8 vCPUs (Intel Xeon).", "r²SCAN+rVV10 single points in our DFT code, with a search for lower electronic states and Bader charges (95 atoms): 2,050 s on 16 vCPUs (Intel Xeon).", "the phases, bands and saddle relaxed again in r²SCAN, in our DFT code, with steps from PET-MAD (95 atoms): 1,577 s on 8 vCPUs (AMD EPYC 9755).", "tighter r²SCAN relaxations of the phases in our DFT code (95 atoms): 502 s on 8 vCPUs (Intel Xeon).", "r²SCAN single points in our DFT code, with a search for lower electronic states (95 atoms): 703 s on 16 vCPUs (Intel Xeon).", "the phases, bands and saddle relaxed again in PBEsol, in our DFT code, with steps from PET-MAD (95 atoms): 1,742 s on 8 vCPUs (Intel Xeon).", "tighter PBEsol relaxations of the phases in our DFT code (95 atoms): 248 s on 8 vCPUs (Intel Xeon).", "PBEsol single points in our DFT code, with a search for lower electronic states (95 atoms): 79 s on 16 vCPUs (Intel Xeon).", "the phases, bands and saddle relaxed again in LDA, in our DFT code, with steps from PET-MAD (95 atoms): 3,049 s on 8 vCPUs (Intel Xeon).", "tighter LDA relaxations of the phases in our DFT code (95 atoms): 651 s on 8 vCPUs (Intel Xeon).", "LDA single points in our DFT code, with a search for lower electronic states (95 atoms): 63 s on 16 vCPUs (AMD EPYC).", "HSE06 single points in our DFT code, with a search for lower electronic states (95 atoms): 53 s on one H100."]}